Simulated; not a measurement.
{"series": "The residual resistivity of aluminides with Re on sites of Al, about 3 for each 100 of all the crystal's sites", "what_changes": "the host", "about": "These values are gathered from the members' own records, and the series may have further members that aren't given here. A pair of members is compared in the methods that have both. The methods disagree on it if two put it in opposite orders, each by more than any stated margin, and it's otherwise too close to tell if one is within that margin. Signs are counted likewise. A percentage is null where the mean size is within the margin. Agreement between methods doesn't show that they're right.", "quantities": [{"quantity": "the residual resistivity, in µΩ·cm", "methods_and_checks": ["The Kubo–Greenwood formula on plane-wave DFT in VASP, with our own extrapolation from an added scattering rate η to none, in three random supercells of about 200 sites, with their atoms at rest after relaxations by a learned potential and then PBEsol. The cells' scatter leaves a value unsure by several per cent or more, in all the methods alike, so close members' order is unsure. We didn't calculate whether a crystal would hold so much disorder. We compared about 680 of our results with about 3 defects for each 100 sites, in PBEsol, with the dilute limit by another method and program, which they needn't match exactly. In hosts with ample carriers, about 530 defects with no spin gave a median of 0.99 times that limit, with four fifths between 0.78 and 1.22 times, and all between 0.3 and 2.5. Another 70 weak scatterers, whose limit is under 5 µΩ·cm, gave 0.8 to 2.3 times, and 34 that were run with spin 0.2 to 1.9. In semimetals and other hosts with few carriers, 46 gave 0.1 to 3.3 times. That leaves out the cases that we call unresolved and ten whose guests lay in another place, and no larger amount was compared. The functionals share these errors, so their spread is no bound on them. This method narrowly passed its lab check on crystals. r²SCAN (or PBEsol, for three with moments) was off by a factor of 1.32 on average, where our limit for passing is 1.35, against the measured residual resistivities of 21 crystals with 2 to 26% of vacancies or solutes. It gave 0.6 to 1.3 times the measured value, but 3.5 times for one nitride whose perfect crystal is unstable. It put in the right order all ten pairs that differ only in amount, and whose measured values differ by over 20%. None had interstitials or exchanged atoms, and none was of NiAl, TiN, Ru, Mo, Rh or Ir."], "members": [{"member": "Al3Sc (L12), with 2.9 for each 100 of all its sites, which is 4% of its Al sites", "r²SCAN": 70.7, "PBEsol": 71.8, "LDA": 72.4}, {"member": "RuAl (CsCl type), with 2.8 for each 100 of all its sites, which is 6% of its Al sites", "r²SCAN": 16.8, "PBEsol": 16.9, "LDA": 17.0}], "agreement": {"margin": 2.0, "all methods": {"on_each_member's_sign": {"agree": 2, "disagree": 0}, "on_each_pair's_order": {"agree": 1, "disagree": 0}}, "PBEsol against r²SCAN": {"on_each_member's_sign": {"agree": 2, "disagree": 0}, "on_each_pair's_order": {"agree": 1, "disagree": 0}, "mean_difference": 0.6, "mean_absolute_difference_as_percent_of_the_mean_size": 1.4, "mean_absolute_difference_in_changes_between_members_as_percent_of_their_mean_size": 1.9}, "LDA against r²SCAN": {"on_each_member's_sign": {"agree": 2, "disagree": 0}, "on_each_pair's_order": {"agree": 1, "disagree": 0}, "mean_difference": 0.95, "mean_absolute_difference_as_percent_of_the_mean_size": 2.2, "mean_absolute_difference_in_changes_between_members_as_percent_of_their_mean_size": 2.8}}}]}